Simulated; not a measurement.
{"formula": "BiGaTe", "space_group": "Pm", "property": "second-order optical susceptibility", "method": {"name": "r²SCAN perturbation theory to third order, for the electrons at low frequency with the ions held, on the structure from r²SCAN+rVV10", "program": "The DFT code, with our own scripts for the figures over directions", "known_error": "In our tests on CdTe, ZnGeP₂, GaAs and ZnO, whose gaps in r²SCAN are under 1.5 eV, the largest entries were 1.2, 1.2, 1.35 and 3.2 times those measured with infrared light (ZnO's by Zu et al., arXiv:2304.14532), and a smaller entry was far rougher."}, "notes": ["The response has local fields but no excitons, and keeps r²SCAN's own gap, which is about 1.1 eV on its k-mesh, though a mesh can miss the band edges.", "d is half of χ⁽²⁾, in Voigt's notation with x along a, y along b and z normal to both. Symmetry, and Kleinman's at low frequency, gives the entries that aren't listed, and all change sign in the inverted crystal.", "A powder's d is Kurtz and Perry's root mean square over orientations, which ignores phase matching. The largest d is a size, without its sign.", "If spin–orbit coupling, which this response leaves out, makes the real gap narrower than r²SCAN's is without it, the electrons' response is probably larger, and if it closes or inverts the gap these values don't hold.", "Where a cation has a lone pair, as Pb, Bi and Sn can, r²SCAN can greatly overstate the polar distortion, as it did in PbTiO₃ and Sn₂P₂S₆.", "The tests that give the known error had no compound of Bi.", "The remaining notes are on the crystal's structure and ground state.", "The ground state's two gaps alone don't show whether spin–orbit coupling has inverted the bands.", "Without spin–orbit coupling, the gap in r²SCAN+rVV10 of a compound of Pb, Bi or Po can be far wider than the real one, as it is in PbTe and Bi₂Te₃.", "With spin–orbit coupling a gap in r²SCAN+rVV10 is usually too narrow, unless the bands are inverted, so it needn't be nearer the real one than the gap without."], "structure": {"cell": {"a": 6.856, "b": 4.163, "c": 7.632, "beta": 106.73}, "sites": [["Bi", "1a", 0, 0, 0], ["Bi", "1b", 0.3189, 0.5, 0.0157], ["Ga", "1a", 0.0438, 0, 0.3646], ["Ga", "1b", 0.5022, 0.5, 0.3856], ["Te", "1a", 0.4261, 0, 0.5795], ["Te", "1b", 0.9066, 0.5, 0.5156]], "relaxed_in": "r²SCAN+rVV10", "starting_structure": "a calculated one from the Alexandria database"}, "values": {"powder_d_pm_per_V": 40.1, "largest_d_with_pump_and_harmonic_polarised_alike_pm_per_V": 64.6, "light_polarised_for_that_d": "at θ = 66° from z and φ = 120° from x", "d_pm_per_V": {"d12": -47.0, "d11": 38.1, "d32": 26.9, "d31": 17.4, "d33": 14.0, "d13": -8.61}, "refractive_indices_for_light_polarised": {"at θ = 75° from z and φ = 0° from x": 2.96, "at θ = 15° from z and φ = 180° from x": 3.054, "along b": 3.464}, "miller_ratio_pm_per_V": 0.055}, "ground_state": {"method": "r²SCAN+rVV10", "program": "dft", "energy_above_hull_meV_per_atom": 50, "magnetic_order": "none"}, "notes_on_the_results": {"notes": ["Miller's ratio is the powder's d over the cube of the mean linear susceptibility. The run bounds its own numerical error at 0.03 pm/V in an entry of d."]}, "run_times": {"this_property": ["r²SCAN DFPT Raman tensors and χ⁽²⁾ with their ground state (6 atoms, 72 k-points, 1,440-point k-mesh for the density and further k-points of its own for the field's response): 21 min on 16 vCPUs (AMD EPYC)."]}}